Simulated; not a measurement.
{"formula": "Cs2LuScS4", "space_group": "P-3m1", "property": "relaxed structure and formation energy", "method": {"name": "r²SCAN+rVV10", "program": "dft"}, "notes": ["A learned potential took the relaxation's first steps, and DFT finished it. No distortion of lower symmetry was looked for, except any that an order of spins or orbitals brings, so the crystal may be unstable against one.", "The hull is built from a list of measured and predicted phases of these elements, in the same method. Most of those were relaxed by a learned potential and then loosely by DFT, which in a few left the potential's cell as it was.", "In our tests the cohesive energies of 22 transition metals missed by 0.4 eV per atom on average, and a compound carries its elements' errors in proportion.", "A label such as S1 counts that element's sites, in the structure's order.", "Our list of phases has no other structure of this formula, so none was compared.", "The gap in r²SCAN+rVV10 is typically 20 to 30% too narrow, by our tests."], "values": {"formation_energy_eV_per_atom": -2.065, "energy_above_hull_meV_per_atom": 4, "cohesive_energy_eV_per_atom": 4.9, "band_gap_eV": 2.11, "gap_is_direct": false, "least_direct_gap_eV": 2.85, "density_g_per_cm3": 4.84, "volume_Å3_per_atom": 26.35, "magnetic_order": "none", "dimensions_of_bonding": 3, "is_polar": false, "nearest_neighbours_Å": {"Sc–S": 2.64, "Lu–S": 2.69, "Cs–S": 3.41}, "neighbours": {"Cs": "6 S (3 at 3.41 and 3 at 3.42 Å) [distorted CsS₆ trigonal prism]", "Lu": "6 S at 2.69 Å [LuS₆ octahedron, angles 87 to 93°]", "Sc": "6 S at 2.64 Å [ScS₆ octahedron, angles 84 to 96°]", "S1": "3 Sc at 2.64 Å and 3 Cs at 3.42 Å", "S2": "3 Lu at 2.69 Å and 3 Cs at 3.41 Å"}, "shortest_distances_of_other_pairs_Å": {"Cs–Cs": 3.91, "Lu–Lu": 3.91, "Sc–Sc": 3.91}, "lowest_mixture_of_other_formulas": [{"formula": "CsLuS2", "space_group": "P6_3/mmc", "share_of_atoms": 0.5, "formation_energy_eV_per_atom": -2.125, "structure_is_from": "the Materials Project"}, {"formula": "CsScS2", "space_group": "P6_3/mmc", "share_of_atoms": 0.5, "formation_energy_eV_per_atom": -2.014, "structure_is_by_analogy": true}], "energy_above_that_mixture_meV_per_atom": 4}, "structure": {"cell": {"a": 3.914, "c": 15.891}, "sites": [["Cs", "2d", "1/3", "2/3", 0.253], ["Lu", "1a", 0, 0, 0], ["Sc", "1b", 0, 0, 0.5], ["S", "2d", "1/3", "2/3", 0.5857], ["S", "2d", "1/3", "2/3", 0.9081]], "relaxed_in": "r²SCAN+rVV10", "before_relaxation": {"source": "a calculated one from the Open Quantum Materials Database", "space_group": "P-3m1", "cell": {"a": 3.956, "c": 15.934}, "sites": [["Cs", "2d", "1/3", "2/3", 0.253], ["Lu", "1a", 0, 0, 0], ["Sc", "1b", 0, 0, 0.5], ["S", "2d", "1/3", "2/3", 0.5852], ["S", "2d", "1/3", "2/3", 0.9087]]}}, "notes_on_the_results": {"notes": ["Through its 6 S, Lu shares edges with 6 Lu. Through its 6 S, Sc shares edges with 6 Sc. That count leaves out Cs.", "The formation energy is relative to bcc Cs, hcp Lu (ferromagnetic in r²SCAN+rVV10, unlike the real metal; the moments lower that metal by about 25 meV per Lu atom), hcp Sc (ferromagnetic in r²SCAN+rVV10, unlike the real metal; the moments lower that metal by about 40 meV per Sc atom) and orthorhombic S₈.", "The relaxed crystal is itself among the listed phases, one from OQMD.", "No moments survive from a start with parallel spins.", "The band gap is indirect, from Γ to M. The least direct gap lies at Γ."], "on_the_method": {"known_error": "On compounds with a large volume per atom in our tests, it missed measured formation enthalpies by 0.06 eV per atom and volumes by 1.7% on average. Its competing phases and elements may have used any of our builds. Put on one zero, their energies agreed within 0.13 meV per atom in nine of ten, but about one magnetic run in fifty ended in another state."}}, "run_times": {"relaxation_and_ground_state": ["The learned potential PET-MAD, first guess at the structure, which DFT may not use (8 atoms): 9 s on 4 vCPUs (Intel Xeon).", "r²SCAN+rVV10 single point, 2 runs (8 atoms): 10 s (72 k-points, spin-polarised) and 10 s (225 k-points) on 4 vCPUs (AMD EPYC).", "r²SCAN+rVV10 relaxation (8 atoms, 72 k-points, 5 steps): 11 s on 4 vCPUs (AMD EPYC).", "r²SCAN+rVV10 single point with band energies, 2 runs (8 atoms, 72 k-points): 7 s (bands at 33 k-points) and 12 s (bands at 56 k-points) on 4 vCPUs (AMD EPYC).", "Together these used 3.9 vCPU-minutes."]}}